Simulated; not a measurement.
{"formula": "Y2PtSi3", "space_group": "P6/mmm", "property": "pair of antisites", "of": {"defect": "Pt and Si on each other's sites", "charge": 0}, "method": {"name": "r²SCAN supercell, relaxed in a fixed cell", "program": "dft", "known_error": "It wasn't checked against measurement; in our tests larger cells changed it by up to 0.52 eV, and may change it by more where the two atoms aren't neighbours or leave their sites."}, "notes": ["Two nearby atoms of unlike elements, from among Pt, Si and Y, were exchanged in a supercell of 72 atoms that repeats every 11.6 Å, and all atoms were relaxed in the fixed cell.", "An element's sites are numbered in the order in which the structure lists them.", "The values leave out spin–orbit coupling."], "caution": "The crystal's structure or ground state is in some doubt; see the notes after the results.", "structure": {"cell": {"a": 8.099, "c": 4.12}, "sites": [["Y", "1a", 0, 0, 0], ["Y", "3f", 0.5, 0, 0], ["Pt", "2d", "1/3", "2/3", 0.5], ["Si", "6m", 0.166, 0.332, 0.5]], "relaxed_in": "r²SCAN", "starting_structure": "a calculated one from the Materials Cloud three-dimensional crystals database, as copied in the data set Massive Atomic Diversity"}, "values": {"energy_to_exchange_two_nearby_atoms_eV": 0.8}, "ground_state": {"method": "r²SCAN", "program": "dft", "energy_above_hull_meV_per_atom": 0, "magnetic_order": "none"}, "notes_on_the_results": {"notes": ["The cheapest pair that stays exchanged is Pt–Si (2.35 Å), whose exchange takes 0.80 eV.", "The mean distance to the atoms that were nearest to each site goes from 2.35 to 2.35 Å with Si on Pt's site (1 Pt and 2 Si) and from 2.33 to 2.33 Å with Pt on Si's site (3 Si).", "A learned potential (PET-OMat) gave DFT its first guesses, and found no other low minimum by pushing the atoms around this pair, leaving aside any in which it goes back. Also relaxed: Si–Y2 (5.12 Å) from its first guess, 5.72 eV higher; Si–Y2 (5.12 Å) from a pushed guess, 5.74 eV higher; Si–Y2 (5.10 Å), 6.41 eV higher. Part of that comparison is only on the relaxation's coarser k-points. Pt–Y2 (3.12 Å), Si–Y2 (3.12 Å) and Si–Y1 (3.11 Å) don't count, since on relaxing one of the two atoms goes back to its own site. Further pairs were relaxed only with that potential, which puts Pt–Y1 (5.11 Å), Pt–Y2 (6.52 Å), another Pt–Y2 (6.52 Å) and 2 more higher, though it can misrank them.", "The remaining notes are on the crystal's structure and ground state.", "The crystal's relaxation began in space group P6_3/mmc with 24 atoms in the primitive cell, and ended within 0.03 Å of the higher symmetry of space group P6/mmm.", "Learned potentials relaxed some other structures of this formula and put them higher, and DFT didn't calculate them, so one may still be lower."]}, "run_times": {"this_property": ["The learned potential PET-OMat, relaxations of a supercell with an antisite pair, 2 runs (72 atoms): 35 s (5 defect positions) and 51 s (6 defect positions) on 16 vCPUs.", "r²SCAN relaxation in a fixed cell, 9 runs (72 atoms, 3×3×3 k-mesh): from 63 s (4 steps) to 6.8 min (22 steps) on 16 vCPUs, summing to 30 min.", "r²SCAN single point, 17 runs (72 atoms): from 1.9 min (3×3×3 k-mesh, spin-polarised) to 4.8 min (5×5×5 k-mesh) on 16 vCPUs (AMD EPYC), summing to 48 min.", "r²SCAN single point, 2 runs (12 atoms): 13 s (162 k-points) and 30 s (750 k-points) on 4 vCPUs (AMD EPYC).", "Together these used 21 vCPU-hours.", "Its runs, timed or not, include those on the perfect crystal."]}}